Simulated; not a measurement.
{"formula": "Cu3NbTe3S", "space_group": "R3m", "property": "band gap under pressure", "method": {"name": "r²SCAN+rVV10, from cells of slightly less and more volume with the shape and atoms relaxed, at 0 K", "program": "dft", "known_error": "In our tests of r²SCAN on nine mostly stiff crystals without moments, the gap's dE/d ln V was on average 1.0 eV from the measured one and its dE/dP 7 meV per GPa, though a soft crystal's error per GPa can be many times that."}, "notes": ["The slopes leave out spin–orbit coupling, which can change them.", "The remaining notes are on the crystal's structure and ground state.", "r²SCAN+rVV10 puts Cu's and Ag's filled d levels too high, so such a compound's gap is typically 0.6 to 1.1 eV too narrow, and can close."], "values": {"gap_slope_with_pressure_meV_per_GPa": -30.7, "gap_slope_with_log_volume_eV": 1.24, "least_direct_gap_slope_with_log_volume_eV": 1.8, "hydrostatic_bulk_modulus_GPa": 40.3}, "structure": {"cell": {"a": 8.12, "c": 10.241}, "sites": [["Cu", "9b", 0.1605, 0.8395, 0], ["Nb", "3a", 0, 0, 0.1706], ["Te", "9b", 0.1777, 0.8223, 0.2547], ["S", "3a", 0, 0, 0.9445]], "relaxed_in": "r²SCAN+rVV10", "starting_structure": "a calculated one, made by putting other elements into a structure from the Materials Project or the Crystallography Open Database and relaxing it with the learned potential PET-OMat"}, "ground_state": {"method": "r²SCAN+rVV10", "program": "dft", "energy_above_hull_meV_per_atom": 22, "band_gap_eV": 1.0, "band_gap_with_spin_orbit_eV": 0.96, "magnetic_order": "none"}, "notes_on_the_results": {"notes": ["With 2% less and more volume (steps of 0.02 in ln V), and the shape and atoms relaxed, the pressure changes by +0.84 and −0.77 GPa, which is a bulk modulus of 40.3 GPa. Each 1% of volume changes a by 0.27% and c by 0.45%.", "The r²SCAN+rVV10 gap changes by −26 meV when squeezed and by +23 meV when stretched, so dE/d ln V is 1.24 eV and dE/dP is −30.7 meV per GPa.", "The least direct gap changes by −38 meV when squeezed and by +34 meV when stretched, so its dE/d ln V is 1.80 eV and its dE/dP is −44.6 meV per GPa."]}, "run_times": {"this_property": ["r²SCAN+rVV10 relaxation in a fixed cell, 5 runs (8 atoms, 256 k-points): from 10 s (3 steps) to 17 s (5 steps) on 16 vCPUs (AMD EPYC), summing to 64 s.", "r²SCAN+rVV10 single point with band energies, 3 runs (8 atoms, bands at 27 k-points): from 13 s to 16 s (both of those: 54 k-points) on 4 vCPUs (AMD EPYC), summing to 43 s.", "Together these used 20 vCPU-minutes."]}}